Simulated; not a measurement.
{"formula": "W2Cr", "space_group": "Cmcm", "property": "orbital make-up of the electronic states", "method": {"name": "r²SCAN, with Löwdin's projections of the states", "program": "our DFT code", "known_error": "In our tests on 61 crystals, our DFT code and VASP agreed within 0.05 eV on a centre and 1 point on a share nine times in ten, but another choice of orbitals often changes a share by 10 to 60% of itself, and typically moves a centre by 0.1 eV, or by 0.3 for an early metal's d and 0.7 for a metal's p."}, "notes": ["Our DFT code projects the states on free atoms' orbitals, made orthogonal by Löwdin's method, and our own script averages over energy, so counts and shares are approximate.", "A shell's centre is the mean energy of the middle 80% of its filled states, over all its element's atoms, and its marks are the means around their 10% and 90% points. Its count includes its share of the bonds, so a formally empty shell has one too.", "Energies are from the Fermi level, and states are counted down to −17 eV. A shell may have gaps between its marks, so its centre is a mean and needn't be a level. Weight in a distant band can pull a mark far out, and the centre too.", "Densities of states are of both spins, and are converged to about 5%, except beside narrow peaks and in dips. Those at the Fermi level are averaged over about 0.1 eV, so beside a steep edge they take in its tail.", "The rest of the states lies in shells that aren't named, such as most elements' outer s, or in no orbital, as between the atoms. Most metals' empty p shells aren't projected on, so their neighbours' counts and shares take in part of that weight.", "These states are calculated without spin–orbit coupling, which would split W 5d.", "The remaining notes are on the crystal's structure and ground state.", "r²SCAN puts the magnetic metals Cr, Fe and Co too low in energy beside many of their compounds, so one that has been made can seem unstable, most of all where that element is among its competing phases."], "values": {"filled_shells": {"W 5d": {"electrons_per_atom": 4.9, "centre_eV": -3.17, "lower_mark_eV": -5.3, "upper_mark_eV": -1.3}, "Cr 3d": {"electrons_per_atom": 5.2, "centre_eV": -2.32, "lower_mark_eV": -4.5, "upper_mark_eV": -0.9}}, "states_at_the_fermi_level_per_eV_per_atom": 0.44, "mean_states_per_eV_per_atom_in_ranges_from_the_fermi_level": {"−1.5 to 0 eV": 0.65, "−0.3 to 0 eV": 0.45, "0 to 0.3 eV": 0.51, "0 to 1.5 eV": 1.05}, "shares_at_the_fermi_level_percent": {"W 5d": 45, "Cr 3d": 42, "the rest": 13}, "states_at_the_fermi_level_per_eV_per_atom_of_its_element": {"W 5d": 0.3, "Cr 3d": 0.55}}, "structure": {"cell": {"a": 3.076, "b": 12.966, "c": 4.358}, "sites": [["W", "4c", 0, 0.0788, 0.25], ["W", "4c", 0, 0.7517, 0.25], ["Cr", "4c", 0, 0.4183, 0.25]], "relaxed_in": "r²SCAN", "starting_structure": "a calculated one from the Alexandria database"}, "ground_state": {"method": "r²SCAN", "program": "our DFT code", "energy_above_hull_meV_per_atom": 144, "magnetic_order": "none"}, "notes_on_the_results": {"notes": ["Within 1.5 eV of the Fermi level the density of states, per eV and atom and averaged over about 0.1 eV, is highest (1.98) at +1.45 eV. Within 1.5 eV of the Fermi level it is lowest (0.41) at −0.60 eV."]}, "run_times": {"this_property": ["Our DFT code, r²SCAN single point with density of states (6 atoms, 1,152 k-points, 7,260-point k-mesh for the density of states): 30 s on 16 vCPUs (AMD EPYC)."]}}